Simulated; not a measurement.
{"material": "amorphous Zn₀.₉Hf₀.₁O₁.₁ on 4H-SiC", "family": "amorphous insulators on GaN and silicon carbide", "design": {"channel": "4H-SiC", "host": "Zn", "guest": "Hf", "share": 0.1, "nitrogen": 0}, "what": "one periodic stack of amorphous Zn₀.₉Hf₀.₁O₁.₁ and 4H-SiC(0001), with two interfaces", "formula": "Hf6Zn54C120H24O78Si120", "method": "Quenched from the melt with the learned potential PET-MAD, and partly relaxed in r²SCAN with the channel's inner planes held. The barriers use this stack's line-up, HSE06 edges for the channel, and dielectric-dependent PBE0 edges for the vibrating glass. The channel is two mirrored halves, whose backs are capped with hydrogen and face each other across a gap.", "check_against_measurements": {"summary": "Barriers for holes were compared with 18 photoemission values from three groups, mostly of simple oxides on GaN. A change of insulator within one group's values was 0.63 eV off, against 1.03 eV for predicting no change, but among the metal oxides alone it was hardly better than predicting no change. Barriers for electrons failed the same check (1.6 eV off, no better than no change), and oxynitrides, the interface's own dipole and the other properties are unchecked.", "properties": {"barrier for holes": {"bar": "missed, with an error in a change of 0.63 eV, where 0.5 was allowed and predicting no change gives 1.03", "least_change_taken_as_resolved": "0.65 eV"}}, "failed": {"barrier for electrons": "an error in a change of 1.63 eV, against a bar of 0.50 and 1.60 for predicting no change"}}, "known_limit": "Against 12 measured cases on GaN and SiC, ten of this method's conduction edges were within about 0.8 eV, as often high as low. MgO's was about 3 eV too low, and that of an oxide of Al and Ti 1.5 eV too high. So a change in the barrier for electrons between insulators was no better than predicting none.", "caveats": ["By our own rule, a cell is partly crystallised if its cations' strongest Bragg peak is over half a perfect crystal's. Glassy ones have 0.15 to 0.4 of it, and some lie between.", "The hybrid's gaps of these glasses can miss those of real films by about 2 eV either way. Silica's is 9.9 eV against a measured 8.9 (Afanas'ev and Stesmans, 2000), and MgO's barriers on GaN are 2.3 eV for holes and 0.1 for electrons, against a measured 1.2 and 2.8 (Supardan and colleagues, 2019)."], "quench_ps": 14.1, "partly_crystallised": false, "strongest_bragg_peak_of_the_cations": 0.355, "barriers_ev": {"electrons": -1.571, "holes": 1.813}, "r2scan_gap_at_one_k_point_ev": 1.542, "largest_force_left_ev_angstrom": 0.059, "structure_from_learned_potential": {"lattice_angstrom": [[9.228, 5.328, 0.0], [-9.228, 5.328, 0.0], [0.0, 0.0, 48.286]], "sites_fractional": [["Si", 0.0022, 0.5025, 0.5685], ["Si", 0.1679, 0.8358, 0.568], ["Si", 0.9973, 0.9971, 0.5671], ["Si", 0.1675, 0.3361, 0.5675], ["Si", 0.3339, 0.6682, 0.5679], ["Si", 0.3327, 0.1685, 0.5671], ["Si", 0.4991, 0.5014, 0.5675], ["Si", 0.6659, 0.8341, 0.5685], ["Si", 0.501, 0.0018, 0.5671], ["Si", 0.67, 0.3356, 0.5667], ["Si", 0.8327, 0.6673, 0.5687], ["Si", 0.8354, 0.1701, 0.5692], ["C", 0.1684, 0.6687, 0.555], ["C", 0.3341, 0.0024, 0.5546], ["C", 0.1654, 0.1677, 0.5548], ["C", 0.3335, 0.5019, 0.5546], ["C", 0.4997, 0.8339, 0.5547], ["C", 0.5007, 0.3352, 0.5546], ["C", 0.6666, 0.6677, 0.5552], ["C", 0.832, 0.0011, 0.5553], ["C", 0.6683, 0.1677, 0.5546], ["C", 0.836, 0.5029, 0.5548], ["C", 0.9994, 0.832, 0.5546], ["C", 0.0013, 0.3355, 0.555], ["Si", 0.1668, 0.6669, 0.5158], ["Si", 0.3333, 0.0003, 0.5155], ["Si", 0.1662, 0.1668, 0.5155], ["Si", 0.3332, 0.5004, 0.5154], ["Si", 0.4999, 0.8332, 0.5156], ["Si", 0.5001, 0.3337, 0.5154], ["Si", 0.6669, 0.667, 0.5158], ["Si", 0.8327, 0.0002, 0.5159], ["Si", 0.6672, 0.1667, 0.5156], ["Si", 0.8342, 0.5009, 0.5157], ["Si", 0.9996, 0.8326, 0.5156], ["Si", 1.0, 0.3335, 0.5158], ["C", 0.1667, 0.5, 0.5025], ["C", 0.3333, 0.8333, 0.5025], ["C", 0.1667, 1.0, 0.5025], ["C", 0.3333, 0.3333, 0.5025], ["C", 0.5, 0.6667, 0.5025], ["C", 0.5, 0.1667, 0.5025], ["C", 0.6667, 0.5, 0.5025], ["C", 0.8333, 0.8333, 0.5025], ["C", 0.6667, 1.0, 0.5025], ["C", 0.8333, 0.3333, 0.5025], ["C", 0.0, 0.6667, 0.5025], ["C", 0.0, 0.1667, 0.5025], ["Si", 0.1667, 0.5, 0.4633], ["Si", 0.3333, 0.8333, 0.4633], ["Si", 0.1667, 1.0, 0.4633], ["Si", 0.3333, 0.3333, 0.4633], ["Si", 0.5, 0.6667, 0.4633], ["Si", 0.5, 0.1667, 0.4633], ["Si", 0.6667, 0.5, 0.4633], ["Si", 0.8333, 0.8333, 0.4633], ["Si", 0.6667, 1.0, 0.4633], ["Si", 0.8333, 0.3333, 0.4633], ["Si", 0.0, 0.6667, 0.4633], ["Si", 0.0, 0.1667, 0.4633], ["C", 0.1667, 0.6667, 0.4502], ["C", 0.3333, 0.0, 0.4502], ["C", 0.1667, 0.1667, 0.4502], ["C", 0.3333, 0.5, 0.4502], ["C", 0.5, 0.8333, 0.4502], ["C", 0.5, 0.3333, 0.4502], ["C", 0.6667, 0.6667, 0.4502], ["C", 0.8333, 0.0, 0.4502], ["C", 0.6667, 0.1667, 0.4502], ["C", 0.8333, 0.5, 0.4502], ["C", 0.0, 0.8333, 0.4502], ["C", 0.0, 0.3333, 0.4502], ["Si", 0.1667, 0.6667, 0.4111], ["Si", 0.3333, 0.0, 0.4111], ["Si", 0.1667, 0.1667, 0.4111], ["Si", 0.3333, 0.5, 0.4111], ["Si", 0.5, 0.8333, 0.4111], ["Si", 0.5, 0.3333, 0.4111], ["Si", 0.6667, 0.6667, 0.4111], ["Si", 0.8333, 0.0, 0.4111], ["Si", 0.6667, 0.1667, 0.4111], ["Si", 0.8333, 0.5, 0.4111], ["Si", 0.0, 0.8333, 0.4111], ["Si", 0.0, 0.3333, 0.4111], ["C", 1.0, 0.5, 0.3982], ["C", 0.1667, 0.8333, 0.3982], ["C", 0.0, 0.0, 0.3982], ["C", 0.1667, 0.3333, 0.3982], ["C", 0.3333, 0.6667, 0.3982], ["C", 0.3333, 0.1667, 0.3982], ["C", 0.5, 0.5, 0.3982], ["C", 0.6667, 0.8333, 0.3982], ["C", 0.5, 1.0, 0.3982], ["C", 0.6667, 0.3333, 0.3982], ["C", 0.8333, 0.6667, 0.3982], ["C", 0.8333, 0.1667, 0.3982], ["Si", 1.0, 0.5, 0.359], ["Si", 0.1667, 0.8333, 0.359], ["Si", 0.0, 0.0, 0.359], ["Si", 0.1667, 0.3333, 0.359], ["Si", 0.3333, 0.6667, 0.359], ["Si", 0.3333, 0.1667, 0.359], ["Si", 0.5, 0.5, 0.359], ["Si", 0.6667, 0.8333, 0.359], ["Si", 0.5, 1.0, 0.359], ["Si", 0.6667, 0.3333, 0.359], ["Si", 0.8333, 0.6667, 0.359], ["Si", 0.8333, 0.1667, 0.359], ["C", 0.1667, 0.6667, 0.3459], ["C", 0.3333, 0.0, 0.3459], ["C", 0.1667, 0.1667, 0.3459], ["C", 0.3333, 0.5, 0.3459], ["C", 0.5, 0.8333, 0.3459], ["C", 0.5, 0.3333, 0.3459], ["C", 0.6667, 0.6667, 0.3459], ["C", 0.8333, 0.0, 0.3459], ["C", 0.6667, 0.1667, 0.3459], ["C", 0.8333, 0.5, 0.3459], ["C", 0.0, 0.8333, 0.3459], ["C", 0.0, 0.3333, 0.3459], ["H", 0.1667, 0.6667, 0.3237], ["H", 0.3333, 0.0, 0.3237], ["H", 0.1667, 0.1667, 0.3237], ["H", 0.3333, 0.5, 0.3237], ["H", 0.5, 0.8333, 0.3237], ["H", 0.5, 0.3333, 0.3237], ["H", 0.6667, 0.6667, 0.3237], ["H", 0.8333, 0.0, 0.3237], ["H", 0.6667, 0.1667, 0.3237], ["H", 0.8333, 0.5, 0.3237], ["H", 0.0, 0.8333, 0.3237], ["H", 0.0, 0.3333, 0.3237], ["Si", 0.0016, 0.5006, 0.9991], ["Si", 0.1675, 0.8357, 0.9986], ["Si", 0.9982, 0.9997, 0.0005], ["Si", 0.1713, 0.3385, 0.9997], ["Si", 0.3352, 0.6707, 0.9997], ["Si", 0.3353, 0.1701, 1.0], ["Si", 0.5049, 0.5024, 0.9993], ["Si", 0.6702, 0.835, 0.0003], ["Si", 0.5, 0.0018, 1.0], ["Si", 0.6662, 0.3317, 0.9997], ["Si", 0.8357, 0.6655, 0.9995], ["Si", 0.8348, 0.1653, 0.0001], ["C", 0.1675, 0.6687, 0.0123], ["C", 0.334, 0.0017, 0.0127], ["C", 0.167, 0.1688, 0.0126], ["C", 0.3371, 0.5034, 0.0125], ["C", 0.5022, 0.8359, 0.0128], ["C", 0.5016, 0.3353, 0.013], ["C", 0.67, 0.6678, 0.0128], ["C", 0.834, 0.0004, 0.0138], ["C", 0.6676, 0.1662, 0.0129], ["C", 0.8341, 0.4992, 0.0127], ["C", 0.0006, 0.8334, 0.0126], ["C", 0.0024, 0.3341, 0.0125], ["Si", 0.1666, 0.6671, 0.0516], ["Si", 0.3333, 0.0001, 0.0518], ["Si", 0.1667, 0.1672, 0.0519], ["Si", 0.334, 0.5005, 0.0518], ["Si", 0.5003, 0.8339, 0.052], ["Si", 0.5004, 0.3338, 0.0519], ["Si", 0.6673, 0.6667, 0.0519], ["Si", 0.8334, 0.0, 0.0524], ["Si", 0.6667, 0.1665, 0.052], ["Si", 0.8335, 0.4999, 0.0518], ["Si", 0.0001, 0.8331, 0.0518], ["Si", 0.0005, 0.3336, 0.0518], ["C", 0.1667, 0.5, 0.0651], ["C", 0.3333, 0.8333, 0.0651], ["C", 0.1667, 1.0, 0.0651], ["C", 0.3333, 0.3333, 0.0651], ["C", 0.5, 0.6667, 0.0651], ["C", 0.5, 0.1667, 0.0651], ["C", 0.6667, 0.5, 0.0651], ["C", 0.8333, 0.8333, 0.0651], ["C", 0.6667, 1.0, 0.0651], ["C", 0.8333, 0.3333, 0.0651], ["C", 0.0, 0.6667, 0.0651], ["C", 0.0, 0.1667, 0.0651], ["Si", 0.1667, 0.5, 0.1043], ["Si", 0.3333, 0.8333, 0.1043], ["Si", 0.1667, 1.0, 0.1043], ["Si", 0.3333, 0.3333, 0.1043], ["Si", 0.5, 0.6667, 0.1043], ["Si", 0.5, 0.1667, 0.1043], ["Si", 0.6667, 0.5, 0.1043], ["Si", 0.8333, 0.8333, 0.1043], ["Si", 0.6667, 1.0, 0.1043], ["Si", 0.8333, 0.3333, 0.1043], ["Si", 0.0, 0.6667, 0.1043], ["Si", 0.0, 0.1667, 0.1043], ["C", 0.1667, 0.6667, 0.1174], ["C", 0.3333, 0.0, 0.1174], ["C", 0.1667, 0.1667, 0.1174], ["C", 0.3333, 0.5, 0.1174], ["C", 0.5, 0.8333, 0.1174], ["C", 0.5, 0.3333, 0.1174], ["C", 0.6667, 0.6667, 0.1174], ["C", 0.8333, 0.0, 0.1174], ["C", 0.6667, 0.1667, 0.1174], ["C", 0.8333, 0.5, 0.1174], ["C", 0.0, 0.8333, 0.1174], ["C", 0.0, 0.3333, 0.1174], ["Si", 0.1667, 0.6667, 0.1564], ["Si", 0.3333, 0.0, 0.1564], ["Si", 0.1667, 0.1667, 0.1564], ["Si", 0.3333, 0.5, 0.1564], ["Si", 0.5, 0.8333, 0.1564], ["Si", 0.5, 0.3333, 0.1564], ["Si", 0.6667, 0.6667, 0.1564], ["Si", 0.8333, 0.0, 0.1564], ["Si", 0.6667, 0.1667, 0.1564], ["Si", 0.8333, 0.5, 0.1564], ["Si", 0.0, 0.8333, 0.1564], ["Si", 0.0, 0.3333, 0.1564], ["C", 1.0, 0.5, 0.1694], ["C", 0.1667, 0.8333, 0.1694], ["C", 0.0, 0.0, 0.1694], ["C", 0.1667, 0.3333, 0.1694], ["C", 0.3333, 0.6667, 0.1694], ["C", 0.3333, 0.1667, 0.1694], ["C", 0.5, 0.5, 0.1694], ["C", 0.6667, 0.8333, 0.1694], ["C", 0.5, 1.0, 0.1694], ["C", 0.6667, 0.3333, 0.1694], ["C", 0.8333, 0.6667, 0.1694], ["C", 0.8333, 0.1667, 0.1694], ["Si", 1.0, 0.5, 0.2086], ["Si", 0.1667, 0.8333, 0.2086], ["Si", 0.0, 0.0, 0.2086], ["Si", 0.1667, 0.3333, 0.2086], ["Si", 0.3333, 0.6667, 0.2086], ["Si", 0.3333, 0.1667, 0.2086], ["Si", 0.5, 0.5, 0.2086], ["Si", 0.6667, 0.8333, 0.2086], ["Si", 0.5, 1.0, 0.2086], ["Si", 0.6667, 0.3333, 0.2086], ["Si", 0.8333, 0.6667, 0.2086], ["Si", 0.8333, 0.1667, 0.2086], ["C", 0.1667, 0.6667, 0.2216], ["C", 0.3333, 0.0, 0.2216], ["C", 0.1667, 0.1667, 0.2216], ["C", 0.3333, 0.5, 0.2216], ["C", 0.5, 0.8333, 0.2216], ["C", 0.5, 0.3333, 0.2216], ["C", 0.6667, 0.6667, 0.2216], ["C", 0.8333, 0.0, 0.2216], ["C", 0.6667, 0.1667, 0.2216], ["C", 0.8333, 0.5, 0.2216], ["C", 0.0, 0.8333, 0.2216], ["C", 0.0, 0.3333, 0.2216], ["H", 0.1667, 0.6667, 0.2438], ["H", 0.3333, 0.0, 0.2438], ["H", 0.1667, 0.1667, 0.2438], ["H", 0.3333, 0.5, 0.2438], ["H", 0.5, 0.8333, 0.2438], ["H", 0.5, 0.3333, 0.2438], ["H", 0.6667, 0.6667, 0.2438], ["H", 0.8333, 0.0, 0.2438], ["H", 0.6667, 0.1667, 0.2438], ["H", 0.8333, 0.5, 0.2438], ["H", 0.0, 0.8333, 0.2438], ["H", 0.0, 0.3333, 0.2438], ["O", 0.989, 0.4439, 0.713], ["Zn", 0.2806, 0.0581, 0.8864], ["O", 0.0251, 0.191, 0.9203], ["Zn", 0.6624, 0.8546, 0.7844], ["Zn", 0.156, 0.6703, 0.6264], ["Zn", 0.357, 0.5252, 0.9469], ["O", 0.6574, 0.9906, 0.919], ["O", 0.3435, 0.6788, 0.9658], ["Zn", 0.2083, 0.3911, 0.7471], ["O", 0.3627, 0.3807, 0.7701], ["O", 0.3432, 0.3415, 0.6552], ["Zn", 0.8422, 0.4156, 0.8891], ["O", 0.6926, 0.1282, 0.7507], ["O", 0.7121, 0.5026, 0.9053], ["Zn", 0.9934, 0.3289, 0.9443], ["Zn", 0.8418, 0.5165, 0.6281], ["Zn", 0.1731, 0.8327, 0.6718], ["Zn", 0.5249, 0.3367, 0.9016], ["O", 0.352, 0.161, 0.6935], ["O", 0.5085, 0.1837, 0.6465], ["O", 0.3322, 0.1746, 0.9663], ["O", 0.8361, 0.8152, 0.9192], ["O", 0.8563, 0.6092, 0.7057], ["O", 0.1672, 0.0043, 0.6502], ["Zn", 0.1494, 0.6357, 0.7947], ["Zn", 0.8491, 0.4442, 0.6856], ["O", 0.7365, 0.2469, 0.8618], ["Zn", 0.6113, 0.0921, 0.8878], ["O", 0.1563, 0.0383, 0.8032], ["Zn", 0.1554, 0.4582, 0.6926], ["Zn", 0.6722, 0.6711, 0.9423], ["Zn", 0.5137, 0.3384, 0.6203], ["O", 0.1739, 0.8411, 0.6018], ["O", 0.5126, 0.5111, 0.9652], ["Zn", 0.5804, 0.8127, 0.8924], ["O", 0.9902, 0.9985, 0.9664], ["O", 0.6517, 0.4938, 0.6493], ["Zn", 0.8149, 0.694, 0.8866], ["O", 0.9973, 0.4936, 0.9654], ["O", 0.009, 0.692, 0.6497], ["O", 0.4981, 0.6737, 0.6479], ["O", 0.5264, 0.6885, 0.8133], ["O", 0.5856, 0.9251, 0.8619], ["O", 0.3787, 0.132, 0.7489], ["O", 0.0077, 0.5074, 0.6024], ["O", 0.1697, 0.9399, 0.8552], ["O", 0.3057, 0.5832, 0.7225], ["O", 0.0139, 0.6358, 0.7697], ["O", 0.838, 0.6599, 0.965], ["Zn", 0.6661, 0.9597, 0.7255], ["Zn", 0.9922, 0.8441, 0.6273], ["O", 0.5008, 0.9979, 0.6012], ["Zn", 0.8391, 0.0275, 0.6661], ["Zn", 0.89, 0.7704, 0.6865], ["O", 0.8318, 0.8548, 0.7984], ["O", 0.6259, 0.9964, 0.805], ["Hf", 0.5266, 0.3514, 0.6797], ["O", 0.4959, 0.0028, 0.9651], ["Zn", 0.9981, 0.1022, 0.7289], ["Zn", 0.0081, 0.8457, 0.9422], ["Zn", 0.5058, 0.6213, 0.7266], ["O", 0.1764, 0.3428, 0.6022], ["O", 0.8348, 0.1577, 0.9661], ["Zn", 0.5124, 0.8384, 0.9463], ["Zn", 0.7988, 0.4191, 0.8365], ["Zn", 0.5086, 0.369, 0.7464], ["Zn", 0.8756, 0.2642, 0.7317], ["O", 0.8453, 0.3599, 0.6499], ["Zn", 0.3362, 0.0203, 0.9438], ["O", 0.6525, 0.8271, 0.6023], ["O", 0.1679, 0.8466, 0.9649], ["Zn", 0.3206, 0.1849, 0.784], ["Zn", 0.7573, 0.1011, 0.8389], ["Zn", 0.8208, 0.5286, 0.7816], ["Zn", 0.1603, 0.1568, 0.9477], ["O", 0.4958, 0.9597, 0.7088], ["O", 0.6482, 0.2759, 0.6978], ["Hf", 0.6427, 0.1869, 0.7876], ["O", 0.8374, 0.0848, 0.7055], ["O", 0.0326, 0.1807, 0.6516], ["Zn", 0.2342, 0.0039, 0.7234], ["Zn", 0.1742, 0.2376, 0.8974], ["O", 0.179, 0.4743, 0.7941], ["Hf", 0.3341, 0.4952, 0.6317], ["O", 0.3297, 0.1736, 0.6014], ["O", 0.6062, 0.7912, 0.747], ["O", 0.1662, 0.2906, 0.7085], ["O", 0.487, 0.4952, 0.6017], ["O", 0.7286, 0.5219, 0.8156], ["Zn", 0.0029, 0.2815, 0.7978], ["Zn", 0.3408, 0.7716, 0.716], ["Zn", 0.9918, 0.3289, 0.6313], ["O", 0.6762, 0.8381, 0.9664], ["Zn", 0.5448, 0.1488, 0.729], ["O", 0.1757, 0.5029, 0.6525], ["Zn", 0.6733, 0.1659, 0.9439], ["O", 0.3424, 0.2734, 0.8828], ["Zn", 0.6854, 0.6842, 0.6331], ["O", 0.9499, 0.134, 0.8286], ["O", 0.6752, 0.3412, 0.6005], ["O", 0.8354, 0.3312, 0.9228], ["O", 0.8282, 0.668, 0.6029], ["O", 0.1816, 0.807, 0.7116], ["O", 0.6608, 0.0169, 0.6515], ["Zn", 0.5435, 0.074, 0.6754], ["Hf", 0.1739, 0.1589, 0.6788], ["Zn", 0.1416, 0.1525, 0.62], ["O", 0.4614, 0.1486, 0.8068], ["O", 0.0511, 0.9847, 0.7067], ["O", 0.3369, 0.6657, 0.6028], ["O", 0.2629, 0.7795, 0.8233], ["O", 0.8356, 0.8443, 0.6564], ["O", 0.3389, 0.8478, 0.6489], ["Hf", 0.5121, 0.8512, 0.6293], ["O", 0.1818, 0.3496, 0.9648], ["Zn", 0.333, 0.0157, 0.6264], ["O", 0.1719, 0.0102, 0.9208], ["Zn", 0.705, 0.6808, 0.8243], ["Zn", 0.839, 0.9985, 0.9362], ["Zn", 0.8213, 0.4835, 0.9457], ["Zn", 0.6919, 0.197, 0.6267], ["Zn", 0.4705, 0.8298, 0.8286], ["O", 0.0107, 0.2329, 0.7581], ["Zn", 0.0096, 0.6314, 0.7299], ["O", 0.8401, 0.184, 0.6027], ["Zn", 0.1067, 0.7377, 0.8528], ["Zn", 0.295, 0.9865, 0.822], ["O", 0.9438, 0.5693, 0.8631], ["O", 0.9967, 0.9896, 0.6007], ["O", 0.6636, 0.3605, 0.7639], ["O", 0.8329, 0.3107, 0.8057], ["Hf", 0.9784, 0.9648, 0.8261], ["O", 0.6625, 0.3226, 0.9661], ["O", 0.4732, 0.1285, 0.9076], ["O", 0.8426, 0.8037, 0.8539], ["O", 0.5214, 0.468, 0.712], ["Zn", 0.3767, 0.5219, 0.7971], ["O", 0.4987, 0.6675, 0.9194]]}, "structure_after_r2scan": {"lattice_angstrom": [[9.228, 5.328, 0.0], [-9.228, 5.328, 0.0], [0.0, 0.0, 48.286]], "sites_fractional": [["Si", 0.0003, 0.4995, 0.5681], ["Si", 0.1658, 0.8328, 0.5678], ["Si", 0.9956, 0.9946, 0.567], ["Si", 0.1656, 0.3326, 0.5674], ["Si", 0.3316, 0.6644, 0.5678], ["Si", 0.3307, 0.1654, 0.567], ["Si", 0.4978, 0.4986, 0.5674], ["Si", 0.6638, 0.8312, 0.5679], ["Si", 0.4992, 0.9987, 0.567], ["Si", 0.668, 0.3327, 0.5666], ["Si", 0.8311, 0.6642, 0.5679], ["Si", 0.8339, 0.1668, 0.5686], ["C", 0.1666, 0.6662, 0.555], ["C", 0.3326, 0.9998, 0.5547], ["C", 0.1639, 0.165, 0.5547], ["C", 0.3321, 0.4989, 0.5547], ["C", 0.4977, 0.8312, 0.5546], ["C", 0.4991, 0.3325, 0.5547], ["C", 0.6649, 0.665, 0.555], ["C", 0.8306, 0.9984, 0.5551], ["C", 0.6665, 0.1651, 0.5546], ["C", 0.834, 0.4997, 0.5546], ["C", 0.9981, 0.8298, 0.5544], ["C", 0.0, 0.333, 0.555], ["Si", 0.1666, 0.6665, 0.5157], ["Si", 0.3331, 0.9999, 0.5155], ["Si", 0.1659, 0.1664, 0.5155], ["Si", 0.333, 0.4999, 0.5154], ["Si", 0.4994, 0.8328, 0.5155], ["Si", 0.4998, 0.3332, 0.5154], ["Si", 0.6664, 0.6664, 0.5157], ["Si", 0.8325, 0.9997, 0.5158], ["Si", 0.6668, 0.1662, 0.5155], ["Si", 0.8339, 0.5003, 0.5155], ["Si", 0.9994, 0.8323, 0.5155], ["Si", 0.9999, 0.3332, 0.5157], ["C", 0.1667, 0.5, 0.5025], ["C", 0.3333, 0.8333, 0.5025], ["C", 0.1667, 1.0, 0.5025], ["C", 0.3333, 0.3333, 0.5025], ["C", 0.5, 0.6667, 0.5025], ["C", 0.5, 0.1667, 0.5025], ["C", 0.6667, 0.5, 0.5025], ["C", 0.8333, 0.8333, 0.5025], ["C", 0.6667, 1.0, 0.5025], ["C", 0.8333, 0.3333, 0.5025], ["C", 0.0, 0.6667, 0.5025], ["C", 0.0, 0.1667, 0.5025], ["Si", 0.1667, 0.5, 0.4633], ["Si", 0.3333, 0.8333, 0.4633], ["Si", 0.1667, 1.0, 0.4633], ["Si", 0.3333, 0.3333, 0.4633], ["Si", 0.5, 0.6667, 0.4633], ["Si", 0.5, 0.1667, 0.4633], ["Si", 0.6667, 0.5, 0.4633], ["Si", 0.8333, 0.8333, 0.4633], ["Si", 0.6667, 1.0, 0.4633], ["Si", 0.8333, 0.3333, 0.4633], ["Si", 0.0, 0.6667, 0.4633], ["Si", 0.0, 0.1667, 0.4633], ["C", 0.1667, 0.6667, 0.4502], ["C", 0.3333, 0.0, 0.4502], ["C", 0.1667, 0.1667, 0.4502], ["C", 0.3333, 0.5, 0.4502], ["C", 0.5, 0.8333, 0.4502], ["C", 0.5, 0.3333, 0.4502], ["C", 0.6667, 0.6667, 0.4502], ["C", 0.8333, 0.0, 0.4502], ["C", 0.6667, 0.1667, 0.4502], ["C", 0.8333, 0.5, 0.4502], ["C", 0.0, 0.8333, 0.4502], ["C", 0.0, 0.3333, 0.4502], ["Si", 0.1667, 0.6667, 0.4111], ["Si", 0.3333, 0.0, 0.4111], ["Si", 0.1667, 0.1667, 0.4111], ["Si", 0.3333, 0.5, 0.4111], ["Si", 0.5, 0.8333, 0.4111], ["Si", 0.5, 0.3333, 0.4111], ["Si", 0.6667, 0.6667, 0.4111], ["Si", 0.8333, 0.0, 0.4111], ["Si", 0.6667, 0.1667, 0.4111], ["Si", 0.8333, 0.5, 0.4111], ["Si", 0.0, 0.8333, 0.4111], ["Si", 0.0, 0.3333, 0.4111], ["C", 1.0, 0.5, 0.3982], ["C", 0.1667, 0.8333, 0.3982], ["C", 0.0, 0.0, 0.3982], ["C", 0.1667, 0.3333, 0.3982], ["C", 0.3333, 0.6667, 0.3982], ["C", 0.3333, 0.1667, 0.3982], ["C", 0.5, 0.5, 0.3982], ["C", 0.6667, 0.8333, 0.3982], ["C", 0.5, 1.0, 0.3982], ["C", 0.6667, 0.3333, 0.3982], ["C", 0.8333, 0.6667, 0.3982], ["C", 0.8333, 0.1667, 0.3982], ["Si", 1.0, 0.5, 0.359], ["Si", 0.1667, 0.8333, 0.359], ["Si", 0.0, 0.0, 0.359], ["Si", 0.1667, 0.3333, 0.359], ["Si", 0.3333, 0.6667, 0.359], ["Si", 0.3333, 0.1667, 0.359], ["Si", 0.5, 0.5, 0.359], ["Si", 0.6667, 0.8333, 0.359], ["Si", 0.5, 1.0, 0.359], ["Si", 0.6667, 0.3333, 0.359], ["Si", 0.8333, 0.6667, 0.359], ["Si", 0.8333, 0.1667, 0.359], ["C", 0.1667, 0.6667, 0.3459], ["C", 0.3333, 0.0, 0.3459], ["C", 0.1667, 0.1667, 0.3459], ["C", 0.3333, 0.5, 0.3459], ["C", 0.5, 0.8333, 0.3459], ["C", 0.5, 0.3333, 0.3459], ["C", 0.6667, 0.6667, 0.3459], ["C", 0.8333, 0.0, 0.3459], ["C", 0.6667, 0.1667, 0.3459], ["C", 0.8333, 0.5, 0.3459], ["C", 0.0, 0.8333, 0.3459], ["C", 0.0, 0.3333, 0.3459], ["H", 0.1667, 0.6667, 0.3237], ["H", 0.3333, 0.0, 0.3237], ["H", 0.1667, 0.1667, 0.3237], ["H", 0.3333, 0.5, 0.3237], ["H", 0.5, 0.8333, 0.3237], ["H", 0.5, 0.3333, 0.3237], ["H", 0.6667, 0.6667, 0.3237], ["H", 0.8333, 0.0, 0.3237], ["H", 0.6667, 0.1667, 0.3237], ["H", 0.8333, 0.5, 0.3237], ["H", 0.0, 0.8333, 0.3237], ["H", 0.0, 0.3333, 0.3237], ["Si", 0.0023, 0.5, 0.9995], ["Si", 0.1667, 0.8351, 0.9987], ["Si", 0.9968, 0.9988, 0.0007], ["Si", 0.1698, 0.3377, 0.0001], ["Si", 0.3344, 0.6702, 0.9998], ["Si", 0.3346, 0.17, 0.0003], ["Si", 0.5037, 0.5016, 0.9997], ["Si", 0.6694, 0.8347, 0.0005], ["Si", 0.4994, 0.0016, 0.0002], ["Si", 0.6652, 0.3315, 0.0], ["Si", 0.835, 0.6649, 0.9998], ["Si", 0.8328, 0.1649, 0.9999], ["C", 0.1672, 0.6686, 0.0124], ["C", 0.3332, 0.0013, 0.0127], ["C", 0.1659, 0.1681, 0.0126], ["C", 0.336, 0.5028, 0.0126], ["C", 0.5015, 0.8355, 0.0128], ["C", 0.501, 0.3349, 0.0132], ["C", 0.6695, 0.6676, 0.0128], ["C", 0.8332, 0.0005, 0.0136], ["C", 0.6669, 0.1661, 0.0129], ["C", 0.8342, 0.499, 0.0127], ["C", 0.9998, 0.833, 0.0126], ["C", 0.0009, 0.3329, 0.0126], ["Si", 0.1666, 0.6671, 0.0517], ["Si", 0.3332, 1.0, 0.0519], ["Si", 0.1663, 0.167, 0.052], ["Si", 0.3337, 0.5004, 0.0519], ["Si", 0.5002, 0.8338, 0.052], ["Si", 0.5002, 0.3337, 0.0521], ["Si", 0.6673, 0.6666, 0.052], ["Si", 0.8332, 0.0001, 0.0524], ["Si", 0.6666, 0.1664, 0.052], ["Si", 0.8335, 0.4999, 0.0519], ["Si", 0.9999, 0.8329, 0.0519], ["Si", 0.0001, 0.3331, 0.0519], ["C", 0.1667, 0.5, 0.0651], ["C", 0.3333, 0.8333, 0.0651], ["C", 0.1667, 1.0, 0.0651], ["C", 0.3333, 0.3333, 0.0651], ["C", 0.5, 0.6667, 0.0651], ["C", 0.5, 0.1667, 0.0651], ["C", 0.6667, 0.5, 0.0651], ["C", 0.8333, 0.8333, 0.0651], ["C", 0.6667, 1.0, 0.0651], ["C", 0.8333, 0.3333, 0.0651], ["C", 0.0, 0.6667, 0.0651], ["C", 0.0, 0.1667, 0.0651], ["Si", 0.1667, 0.5, 0.1043], ["Si", 0.3333, 0.8333, 0.1043], ["Si", 0.1667, 1.0, 0.1043], ["Si", 0.3333, 0.3333, 0.1043], ["Si", 0.5, 0.6667, 0.1043], ["Si", 0.5, 0.1667, 0.1043], ["Si", 0.6667, 0.5, 0.1043], ["Si", 0.8333, 0.8333, 0.1043], ["Si", 0.6667, 1.0, 0.1043], ["Si", 0.8333, 0.3333, 0.1043], ["Si", 0.0, 0.6667, 0.1043], ["Si", 0.0, 0.1667, 0.1043], ["C", 0.1667, 0.6667, 0.1174], ["C", 0.3333, 0.0, 0.1174], ["C", 0.1667, 0.1667, 0.1174], ["C", 0.3333, 0.5, 0.1174], ["C", 0.5, 0.8333, 0.1174], ["C", 0.5, 0.3333, 0.1174], ["C", 0.6667, 0.6667, 0.1174], ["C", 0.8333, 0.0, 0.1174], ["C", 0.6667, 0.1667, 0.1174], ["C", 0.8333, 0.5, 0.1174], ["C", 0.0, 0.8333, 0.1174], ["C", 0.0, 0.3333, 0.1174], ["Si", 0.1667, 0.6667, 0.1564], ["Si", 0.3333, 0.0, 0.1564], ["Si", 0.1667, 0.1667, 0.1564], ["Si", 0.3333, 0.5, 0.1564], ["Si", 0.5, 0.8333, 0.1564], ["Si", 0.5, 0.3333, 0.1564], ["Si", 0.6667, 0.6667, 0.1564], ["Si", 0.8333, 0.0, 0.1564], ["Si", 0.6667, 0.1667, 0.1564], ["Si", 0.8333, 0.5, 0.1564], ["Si", 0.0, 0.8333, 0.1564], ["Si", 0.0, 0.3333, 0.1564], ["C", 1.0, 0.5, 0.1694], ["C", 0.1667, 0.8333, 0.1694], ["C", 0.0, 0.0, 0.1694], ["C", 0.1667, 0.3333, 0.1694], ["C", 0.3333, 0.6667, 0.1694], ["C", 0.3333, 0.1667, 0.1694], ["C", 0.5, 0.5, 0.1694], ["C", 0.6667, 0.8333, 0.1694], ["C", 0.5, 1.0, 0.1694], ["C", 0.6667, 0.3333, 0.1694], ["C", 0.8333, 0.6667, 0.1694], ["C", 0.8333, 0.1667, 0.1694], ["Si", 1.0, 0.5, 0.2086], ["Si", 0.1667, 0.8333, 0.2086], ["Si", 0.0, 0.0, 0.2086], ["Si", 0.1667, 0.3333, 0.2086], ["Si", 0.3333, 0.6667, 0.2086], ["Si", 0.3333, 0.1667, 0.2086], ["Si", 0.5, 0.5, 0.2086], ["Si", 0.6667, 0.8333, 0.2086], ["Si", 0.5, 1.0, 0.2086], ["Si", 0.6667, 0.3333, 0.2086], ["Si", 0.8333, 0.6667, 0.2086], ["Si", 0.8333, 0.1667, 0.2086], ["C", 0.1667, 0.6667, 0.2216], ["C", 0.3333, 0.0, 0.2216], ["C", 0.1667, 0.1667, 0.2216], ["C", 0.3333, 0.5, 0.2216], ["C", 0.5, 0.8333, 0.2216], ["C", 0.5, 0.3333, 0.2216], ["C", 0.6667, 0.6667, 0.2216], ["C", 0.8333, 0.0, 0.2216], ["C", 0.6667, 0.1667, 0.2216], ["C", 0.8333, 0.5, 0.2216], ["C", 0.0, 0.8333, 0.2216], ["C", 0.0, 0.3333, 0.2216], ["H", 0.1667, 0.6667, 0.2438], ["H", 0.3333, 0.0, 0.2438], ["H", 0.1667, 0.1667, 0.2438], ["H", 0.3333, 0.5, 0.2438], ["H", 0.5, 0.8333, 0.2438], ["H", 0.5, 0.3333, 0.2438], ["H", 0.6667, 0.6667, 0.2438], ["H", 0.8333, 0.0, 0.2438], ["H", 0.6667, 0.1667, 0.2438], ["H", 0.8333, 0.5, 0.2438], ["H", 0.0, 0.8333, 0.2438], ["H", 0.0, 0.3333, 0.2438], ["O", 0.9752, 0.4159, 0.7133], ["Zn", 0.2931, 0.041, 0.8887], ["O", 0.0205, 0.1843, 0.9203], ["Zn", 0.6372, 0.8319, 0.7825], ["Zn", 0.1522, 0.6634, 0.6256], ["Zn", 0.3528, 0.5206, 0.9475], ["O", 0.6519, 0.9805, 0.9186], ["O", 0.3423, 0.6774, 0.9658], ["Zn", 0.1844, 0.3695, 0.7475], ["O", 0.3377, 0.3442, 0.771], ["O", 0.342, 0.3305, 0.6552], ["Zn", 0.8413, 0.4069, 0.8875], ["O", 0.6709, 0.1009, 0.7497], ["O", 0.7087, 0.4941, 0.8961], ["Zn", 0.9898, 0.3248, 0.944], ["Zn", 0.8375, 0.5024, 0.6265], ["Zn", 0.1625, 0.8244, 0.6712], ["Zn", 0.5237, 0.3294, 0.8968], ["O", 0.3498, 0.1488, 0.6944], ["O", 0.5035, 0.1733, 0.6462], ["O", 0.3307, 0.1749, 0.9666], ["O", 0.8305, 0.8091, 0.9191], ["O", 0.8287, 0.5655, 0.703], ["O", 0.1623, 0.9927, 0.6502], ["Zn", 0.1364, 0.6167, 0.7905], ["Zn", 0.838, 0.4047, 0.6848], ["O", 0.7251, 0.227, 0.8612], ["Zn", 0.6065, 0.0784, 0.8878], ["O", 0.1433, 0.0039, 0.8077], ["Zn", 0.142, 0.4351, 0.692], ["Zn", 0.6688, 0.6708, 0.9438], ["Zn", 0.5088, 0.3301, 0.6203], ["O", 0.1693, 0.8361, 0.6017], ["O", 0.5106, 0.5099, 0.9657], ["Zn", 0.568, 0.8004, 0.8928], ["O", 0.9881, 0.9968, 0.9665], ["O", 0.6502, 0.4867, 0.6498], ["Zn", 0.7964, 0.6953, 0.8861], ["O", 0.0016, 0.4927, 0.9657], ["O", 0.9984, 0.6798, 0.6491], ["O", 0.4908, 0.6634, 0.6478], ["O", 0.5097, 0.6594, 0.8128], ["O", 0.5741, 0.9049, 0.8613], ["O", 0.3636, 0.1007, 0.7505], ["O", 0.0045, 0.5026, 0.6022], ["O", 0.2272, 0.8972, 0.8618], ["O", 0.2879, 0.5614, 0.7222], ["O", 0.9953, 0.6131, 0.7669], ["O", 0.8374, 0.6587, 0.9649], ["Zn", 0.6486, 0.934, 0.7238], ["Zn", 0.9874, 0.8363, 0.6258], ["O", 0.4986, 0.9929, 0.6013], ["Zn", 0.8323, 0.005, 0.665], ["Zn", 0.8426, 0.6929, 0.6767], ["O", 0.8079, 0.8261, 0.7938], ["O", 0.6077, 0.9724, 0.8041], ["Hf", 0.525, 0.3376, 0.6797], ["O", 0.4952, 0.0022, 0.9653], ["Zn", 0.984, 0.0768, 0.7286], ["Zn", 0.0056, 0.8458, 0.9426], ["Zn", 0.4844, 0.5941, 0.7257], ["O", 0.1734, 0.3363, 0.6023], ["O", 0.8295, 0.1573, 0.9657], ["Zn", 0.5096, 0.8374, 0.947], ["Zn", 0.8003, 0.401, 0.8352], ["Zn", 0.48, 0.3347, 0.7461], ["Zn", 0.8556, 0.2333, 0.7307], ["O", 0.8384, 0.3425, 0.6482], ["Zn", 0.334, 0.0203, 0.9453], ["O", 0.6466, 0.8196, 0.6018], ["O", 0.1661, 0.8461, 0.9648], ["Zn", 0.3018, 0.1536, 0.786], ["Zn", 0.7386, 0.082, 0.8377], ["Zn", 0.8049, 0.5035, 0.7798], ["Zn", 0.1586, 0.1593, 0.949], ["O", 0.479, 0.9354, 0.707], ["O", 0.6374, 0.2489, 0.6974], ["Hf", 0.6213, 0.1626, 0.7861], ["O", 0.823, 0.0575, 0.7049], ["O", 0.0281, 0.1659, 0.6523], ["Zn", 0.2219, 0.979, 0.724], ["Zn", 0.1645, 0.2023, 0.8976], ["O", 0.1631, 0.4509, 0.7885], ["Hf", 0.3281, 0.4836, 0.6322], ["O", 0.3267, 0.1688, 0.6015], ["O", 0.5744, 0.7655, 0.7459], ["O", 0.1563, 0.2747, 0.7089], ["O", 0.4878, 0.4926, 0.602], ["O", 0.7303, 0.5072, 0.8155], ["Zn", 0.9828, 0.2609, 0.7958], ["Zn", 0.3246, 0.7485, 0.7148], ["Zn", 0.9874, 0.3137, 0.6306], ["O", 0.6749, 0.8376, 0.9664], ["Zn", 0.5232, 0.1196, 0.7275], ["O", 0.1674, 0.4874, 0.6525], ["Zn", 0.6641, 0.1688, 0.9432], ["O", 0.3337, 0.2468, 0.881], ["Zn", 0.673, 0.6718, 0.6281], ["O", 0.9284, 0.1128, 0.8259], ["O", 0.6718, 0.3361, 0.6005], ["O", 0.8346, 0.3376, 0.9229], ["O", 0.8252, 0.6608, 0.6022], ["O", 0.1649, 0.7829, 0.7105], ["O", 0.6551, 0.0024, 0.6511], ["Zn", 0.5368, 0.0573, 0.6743], ["Hf", 0.1696, 0.1439, 0.6797], ["Zn", 0.1396, 0.1457, 0.6203], ["O", 0.4455, 0.1237, 0.8076], ["O", 0.0547, 0.9772, 0.7076], ["O", 0.3318, 0.6582, 0.6027], ["O", 0.256, 0.7492, 0.819], ["O", 0.8233, 0.8218, 0.6537], ["O", 0.3292, 0.8349, 0.6483], ["Hf", 0.5037, 0.839, 0.6289], ["O", 0.1786, 0.3476, 0.9649], ["Zn", 0.3281, 0.0076, 0.6257], ["O", 0.1695, 0.0128, 0.9208], ["Zn", 0.6888, 0.6546, 0.8216], ["Zn", 0.8353, 0.9987, 0.9368], ["Zn", 0.8293, 0.4839, 0.9478], ["Zn", 0.6834, 0.1817, 0.6253], ["Zn", 0.4583, 0.8059, 0.828], ["O", 0.9871, 0.2003, 0.7575], ["Zn", 0.9891, 0.6077, 0.727], ["O", 0.8373, 0.1761, 0.6023], ["Zn", 0.1228, 0.7012, 0.8541], ["Zn", 0.2895, 0.9567, 0.8242], ["O", 0.9707, 0.5204, 0.8586], ["O", 0.9939, 0.986, 0.6006], ["O", 0.6412, 0.3368, 0.7638], ["O", 0.8133, 0.2862, 0.8036], ["Hf", 0.9473, 0.94, 0.8217], ["O", 0.6625, 0.3249, 0.9663], ["O", 0.4865, 0.1317, 0.9105], ["O", 0.8395, 0.7902, 0.8512], ["O", 0.5089, 0.445, 0.7126], ["Zn", 0.3587, 0.4956, 0.7959], ["O", 0.4935, 0.6571, 0.9196]]}, "definitions": "The barrier for holes is the channel's valence edge less the insulator's, and that for electrons is the insulator's conduction edge less the channel's. By our own rule, the glass's valence edge passes over one filled level for every 20 anions, which in oxides usually puts it 0.2 to 0.7 eV under the highest, and with nitrogen can put it further. Its conduction edge passes over up to as many empty levels that are spread over fewer than ten atoms.", "run_times": ["r²SCAN and HSE06 on the channel's crystal (8 atoms): 8 s on 16 vCPUs (Intel Xeon).", "melt, quench and vibrations of the glass with PET-MAD, 6 runs (134 atoms): 1,139 to 3,505 s each on 4 vCPUs (AMD EPYC, Intel Xeon).", "r²SCAN relaxation of the glass in the DFT code, 6 runs (134 atoms): 157 to 312 s each on 16 vCPUs (AMD EPYC, Intel Xeon).", "levels of the glass in the DFT code, once with HSE06 and twice with dielectric-dependent PBE0, 6 runs (134 atoms): 590 to 1,061 s each on 16 vCPUs (AMD EPYC, Intel Xeon).", "melt and quench of the insulator on the channel with PET-MAD, 10 runs (306 atoms): 820 to 2,465 s each on 16 vCPUs (AMD EPYC, Intel Xeon).", "r²SCAN relaxation of the stack in the DFT code, 10 runs (402 atoms): 261 to 783 s each on 16 vCPUs (AMD EPYC, Intel Xeon)."]}